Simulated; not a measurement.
{"formula": "SnS2", "space_group": "P-3m1", "property": "the electronic and static permittivities, Born charges and optical vibrations at Γ", "method": {"name": "the dielectric response, starting from the crystal as relaxed in BLYP", "program": "our DFT code", "run_in": "BLYP", "as_run": ["Our DFT code calculated the response to a field and the vibrations at Γ by perturbation theory in BLYP, for the relaxed crystal. The k-mesh may be coarse for the vibrations. It wasn't refined further, since a small error in their forces would change the static permittivity by under 4%."], "by_quantity": ["birefringence: BLYP, of the electrons alone, at long wavelengths; in size", "refractive index: BLYP, of the electrons alone, at long wavelengths"], "in_general": "Perturbation theory gives the electronic permittivity and, except in most magnets, the Born charges. Where it can't take the ground state's functional, another stands in. Harmonic vibrations give the ions' part. Against measurements, r²SCAN's electronic permittivity was typically 5% off (HSE06's 2%), at worst 31% high or 66% low, and the top frequency 3%. Across 120 crystals, r²SCAN's static permittivity was typically 4% off below 20, and 21% above. Our DFT code gives the electrons' response and force constants. A repeat uses VASP. Our own scripts take slopes where runs give only forces or Berry phases, impose symmetry and sum rules, find the modes, and apply Gonze and Lee's formulas."}, "notes": ["Our DFT code calculated the response to a field and the vibrations at Γ by perturbation theory in BLYP, for the relaxed crystal. The k-mesh may be coarse for the vibrations. It wasn't refined further, since a small error in their forces would change the static permittivity by under 4%."], "caution": "Some of these results are doubtful; see the notes after them.", "values": {"electronic_permittivity": 4.08, "static_permittivity": 8.9, "refractive_index": 2.021, "birefringence": 0.943, "lowest_optical_vibration_at_Γ_in_cm⁻¹": 174, "highest_vibration_at_Γ_without_the_longitudinal_shift_in_cm⁻¹": 317, "highest_vibration_at_Γ_with_the_longitudinal_shift_in_cm⁻¹": 320}, "structure": {"cell": {"a": 3.795, "c": 10.719}, "sites": [["Sn", "1a", 0, 0, 0], ["S", "2d", "1/3", "2/3", 0.1384]], "relaxed_in": "BLYP", "starting_structure": "a measured one from the Crystallography Open Database"}, "notes_on_the_results": {"notes": ["Electronic permittivity ε∞, with the ions held: 5.23 in the plane of a and b and 1.80 along c, with a mean of 4.08. Well below the gap and above the vibrations, the mean gives a refractive index of 2.021, and the birefringence is 0.943, with the lower index for a field along c.", "Born charges in e, as means over directions: Sn +3.53 (principal values +0.63, +4.98 and +4.98), S −1.77 (principal values −2.49, −2.49 and −0.32).", "Static permittivity, with the ions free and the cell held: 12.5 in the plane of a and b and 1.84 along c, with a mean of 8.94. Of the 4.86 that the ions add to the mean, 4.85 comes from the vibration at 174 cm⁻¹ (kinetic energy 65% S and 35% Sn). The polar vibrations' mean frequency, weighted by what each adds and taken over inverse squares, is 174 cm⁻¹.", "Optical vibrations at Γ, without the longitudinal shift, in cm⁻¹: 174* (×2), 176 (×2), 277, 317*. Those marked * are infrared-active. The lowest one's kinetic energy is 65% S and 35% Sn, and the highest one's 65% S and 35% Sn. With the field that a long polar wave brings, the highest frequency in any direction is 320 cm⁻¹."], "on_the_method": {"caveats": ["Its layers, chains or molecules are all but unbound in this functional, so its volume probably depends on where the relaxation stopped."]}}, "run_times": {"this_calculation": ["Our DFT code, BLYP DFPT Γ-point phonons, permittivity and Born charges with their ground state (3 atoms, 144 k-points, 896-point k-mesh for the field's response in a reduced basis): 3.2 min on 4 vCPUs (Intel Xeon)."]}}